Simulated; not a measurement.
{"formula": "YBi2InO6", "space_group": "P2_1/c", "property": "Seebeck coefficient against doping and temperature", "of": {"carriers": "electrons"}, "method": {"name": "Boltzmann equation at a constant relaxation time, on HSE06's bands with spin–orbit coupling, as our own script fitted them to its levels and r²SCAN's", "program": "The DFT code and BoltzTraP2 26.3.1", "known_error": "In our only tests with gaps over 1 eV in r²SCAN, on three oxides and TiCoSb, whose gaps reach 2.2 eV, it fell short of all 14 measured coefficients, typically by a third. Our checks add no k-points between the lines that a note describes, so a value can occasionally be off by several times what they show, above all where many bands cross near an edge, as in a supercell."}, "notes": ["Each mass is that of one parabolic band with as many electrons and the same conductivity or Seebeck coefficient.", "The values without an axis are for grains of all orientations side by side. In so low a symmetry the axes are the conductivity's principal ones, which are found anew at each doping and temperature.", "While one sign of carrier conducts, the coefficient depends on how the relaxation time changes with energy, and not on its length. The second set of values has scattering in proportion to the density of states, which in doped crystals missed measurements by more, nearly always falling short, and sometimes had the wrong sign.", "The highest power factor is sought among the dopings of 10¹⁷ to 10²¹ per cm³ that give the coefficient the carriers' own sign, and leave the Fermi level within 0.5 eV of the gap.", "Doping only moves the Fermi level in the static crystal's bands, which is crude at 10²¹ per cm³. Phonon drag and polarons are left out, and whether the crystal can be so doped or so heated isn't calculated.", "The remaining notes are on the crystal's structure and ground state.", "With spin–orbit coupling a gap in r²SCAN is usually too narrow, so it needn't be nearer the real one than the gap without."], "structure": {"cell": {"a": 5.666, "b": 6.14, "c": 10.007, "beta": 124.36}, "sites": [["Y", "2a", 0, 0, 0], ["Bi", "4e", 0.2351, 0.0351, 0.7475], ["In", "2d", 0.5, 0, 0.5], ["O", "4e", 0.1117, 0.1774, 0.4399], ["O", "4e", 0.2729, 0.6872, 0.4354], ["O", "4e", 0.3957, 0.0491, 0.2554]], "relaxed_in": "r²SCAN", "starting_structure": "a calculated one from the Alexandria database"}, "values": {"net_doping_per_cm3": [1e+18, 1e+19, 1e+20, 1e+21], "seebeck_coefficient_microvolt_per_K": {"300 K": [-620, -422, -228, -64], "600 K": [-698, -500, -303, -121], "900 K": [-743, -545, -347, -158]}, "seebeck_coefficient_with_scattering_by_density_of_states_microvolt_per_K": {"300 K": [-568, -372, -188, -24], "600 K": [-651, -453, -257, -73], "900 K": [-698, -499, -302, -114]}, "seebeck_coefficient_by_axis_microvolt_per_K": {"best conducting": {"300 K": [-621, -423, -227, -52], "600 K": [-688, -489, -292, -106], "900 K": [-730, -531, -333, -143]}, "second": {"300 K": [-617, -419, -226, -62], "600 K": [-691, -493, -296, -108], "900 K": [-730, -532, -334, -140]}, "third": {"300 K": [-646, -450, -277, -181], "600 K": [-829, -631, -435, -233], "900 K": [-852, -654, -454, -245]}}, "conductivity_over_relaxation_time_1e18_per_ohm_m_s": {"300 K": [0.021, 0.2, 2.0, 15], "600 K": [0.016, 0.16, 1.6, 13], "900 K": [0.013, 0.13, 1.3, 11]}, "conductivity_over_relaxation_time_by_axis_1e18_per_ohm_m_s": {"best conducting": {"300 K": [0.033, 0.33, 3.2, 23], "600 K": [0.025, 0.25, 2.4, 18], "900 K": [0.019, 0.19, 1.8, 15]}, "second": {"300 K": [0.027, 0.27, 2.6, 20], "600 K": [0.021, 0.21, 2.0, 16], "900 K": [0.016, 0.16, 1.5, 13]}, "third": {"300 K": [0.0018, 0.018, 0.17, 2.9], "600 K": [0.003, 0.03, 0.31, 4.3], "900 K": [0.0042, 0.042, 0.43, 4.9]}}, "fermi_level_above_the_conduction_band_bottom_eV": {"300 K": [-0.12, -0.06, 0.0, 0.12], "600 K": [-0.3, -0.18, -0.06, 0.1], "900 K": [-0.51, -0.33, -0.15, 0.06]}, "conductivity_mass_in_electron_masses": {"300 K": [1.4, 1.4, 1.4, 1.8], "600 K": [1.7, 1.7, 1.8, 2.2], "900 K": [2.2, 2.2, 2.2, 2.6]}, "seebeck_mass_in_electron_masses": {"300 K": [2.7, 2.7, 2.6, 2.2], "600 K": [2.4, 2.4, 2.4, 2.3], "900 K": [2.3, 2.3, 2.3, 2.2]}, "highest_power_factor_over_relaxation_time_1e10_W_per_m_K2_s": {"300 K": 11, "600 K": 21, "900 K": 27}, "doping_at_that_power_factor_per_cm3": {"300 K": 2e+20, "600 K": 5e+20, "900 K": 7e+20}, "seebeck_coefficient_at_that_power_factor_microvolt_per_K": {"300 K": -166, "600 K": -174, "900 K": -182}, "gap_of_these_bands_eV": 3.61}, "ground_state": {"method": "r²SCAN", "program": "dft", "energy_above_hull_meV_per_atom": 57, "magnetic_order": "none"}, "notes_on_the_results": {"notes": ["The bands are r²SCAN's, corrected by a fit to HSE06's own levels at 38 k-points. Near the edges the fit misses a point that is left out of it by about 2 meV, on average.", "The bands have a gap of 3.61 eV, against a gap of 2.96 eV in r²SCAN with spin–orbit coupling.", "Within 0.3 eV of their bottom, the conduction bands have minima at Γ (one valley), at the zone-boundary point k = (0.5, 0, 0) (one valley, 0.01 eV higher) and at a point near k = (0.39, 0, −0.78) (2 valleys, 0.21 eV higher). Here k is in the reciprocal axes of the conventional cell. Valleys with a barrier of under 15 meV between them count as one. Where two bands cross, the interpolation can make the crossing look like a valley.", "The sums count the calculated bands' states within 1.2 eV of the band edges, with BoltzTraP2's limit on the Fermi function's argument (fd._FD_XMAX) set to 60. For the second set, our script finds the mean squared velocity at each energy in bins of 0.005 meV, on up to eight randomly shifted k-meshes.", "BoltzTraP2 interpolated the bands from 1,184 k-points that symmetry leaves distinct, and misses further points near the edges by about 1 meV. The crystal's lattice planes lie up to 8.3 Å apart, so each k-point near a band edge was put on a line of 16 across the zone, at right angles to those planes. As a check, the sums were repeated with lines of half as many, and with a Fourier series that is smoother from one line to the next, each time with other random shifts. That changes the given tables of Seebeck coefficients and conductivities by 2% or less, with a coefficient's size taken as at least 86 μV/K and at most 500.", "The remaining notes are on the crystal's structure and ground state.", "Without spin–orbit coupling, a wide gap in r²SCAN of an oxide of Bi is typically within about 10% of the measured edge of absorption."]}, "run_times": {"this_property": ["r²SCAN+SOC single point with band energies, 6 runs (20 atoms, 36 k-points): from 8 s (bands at 8 k-points) to 76 s (bands at 84 k-points) on 16 vCPUs, summing to 3.2 min.", "Gaussian-process model of a hybrid's correction to the bands, 3 runs: 2 s each on 4 vCPUs (AMD EPYC), summing to 6 s.", "HSE06+SOC single point with band energies, 4 runs (20 atoms, 18 k-points, light settings): from 2.2 min (bands at 6 k-points) to 2.5 min (bands at 9 k-points) on 32 vCPUs (Intel Xeon), summing to 9.5 min.", "r²SCAN+SOC single point with band energies, 12 runs (20 atoms, 36 k-points): from 46 s (bands at 83 k-points) to 4.0 min (bands at 82 k-points) on 16 vCPUs (Intel Xeon), summing to 23 min.", "BoltzTraP2, band interpolation and Boltzmann transport, 3 runs (20 atoms, 8 bands): from 13 s (599 irreducible k-points) to 17 s (1,184 irreducible k-points) on 4 vCPUs (AMD EPYC), summing to 45 s.", "BoltzTraP2, band interpolation and search for valleys (20 atoms, 8 bands, 203 irreducible k-points): 4 s on 4 vCPUs (AMD EPYC).", "Together these used 12 vCPU-hours."]}}